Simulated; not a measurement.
{"material": "Pm-3m Ti₃InN(100) on Fm-3m NbC(100)", "family": "joints between two conductors", "design": {"substrate": "NbC", "film": "Ti3InN", "fit": 1}, "method": "One abrupt interface between two stoichiometric slabs in vacuum, at 0 K, with the film strained to the substrate. Indices are on the axes of each space group's standard setting. Each crystal was relaxed beforehand in r²SCAN+rVV10 in VASP. The learned potential PET-MAD ranked its faces and endings, and with D3 chose the arrangement, and but for magnetic metals and some other magnets set the film's thinning and inner displacements and each slab's far face, which DFT holds as they are. r²SCAN+rVV10 in our DFT code (PAW, 480 eV, dipole correction) relaxed up to 6 Å on each side of the interface, and the same atoms of each slab alone, for up to three pairs of endings. The values are those of the pair with the highest work of separation less the cost of its two cuts, which is the potential's less what the bare slabs gain in DFT.", "check_against_measurements": {"summary": "The works were compared with published values for 30 pairs. The 6 pairs of solid elements, whose values rest on estimated surface energies, were 0.27 J/m² off (root mean square), but the 24 of a metal on a carbide, nitride or boride, mostly measured as liquid drops and then raised by 28% (the median by which the solid metals' calculated surface energies exceed their liquids' measured surface tensions), were 1.3 J/m² too high on average, and their differences hardly beat predicting none (1.15 against 1.26 J/m²). The work functions of 41 faces, nearly all of elements, were 0.31 eV off, and 0.11 eV too low on average. Works between other compounds, and the distance, are unchecked. About a fifth of the library was added after this comparison: most of its magnets, ordered alloys and semimetals, every crystal of over 24 atoms, and those with Pr, Nd or a noble gas.", "properties": {"work of separation": {"bar": "missed, with an error in a change of 1.18 J/m², against a bar of 0.45 and 1.44 for predicting no change", "least_change_taken_as_resolved": "1.45 J/m²"}, "contact potential": {"bar": "missed, with an error in a change of 0.41 eV, against a bar of 0.30 and 0.82 for predicting no change", "least_change_taken_as_resolved": "0.45 eV"}}}, "warnings": ["Nothing tests how far the two crystals would react in time, or whether this interface could be grown. Other faces, endings or oxygen contents can give very different values."], "caution": "Some of these results are doubtful; see the notes after them.", "substrate": {"formula": "NbC", "space_group": "Fm-3m", "lattice_lengths_A": [4.475, 4.475, 4.475], "face": "(100)", "cells_in_the_ending": 1, "outer_planes_before_relaxing": "NbC, NbC at 2.2 Å", "on_the_relaxed_bare_face": "each element's outermost atom lies at a depth of 0.0 Å for C and 0.2 Å for Nb", "bare_work_function_eV": 3.76}, "film": {"formula": "Ti3InN", "space_group": "Pm-3m", "lattice_lengths_A": [4.179, 4.179, 4.179], "face": "(100)", "cells_in_the_ending": 1, "outer_planes_before_relaxing": "Ti₂N, TiIn at 2.1 Å", "on_the_relaxed_bare_face": "each element's outermost atom lies at a depth of 0.0 Å for N, 0.3 Å for Ti and 2.2 Å for In", "note": "The lattice lengths are the unstrained crystal's, and the bare levels the strained film's.", "bare_work_function_eV": 3.71}, "fit": "5 cells of Ti₃InN(100) on 9 of NbC(100), with [02-1] along [011], in 90.1 Å² and 183 atoms; the film is strained by +1.6% and +1.6% in the plane and −1.7% along its normal", "values": {"work_of_separation_J_per_m2": 3.02, "shortest_distance_across_A": 2.09, "contact_potential_eV": -0.05}, "standard_errors": {}, "definitions": {"work_of_separation_J_per_m2": "The energy to part the interface into two relaxed slabs, with the film still strained.", "shortest_distance_across_A": "The shortest distance between an atom of the substrate and one of the film.", "contact_potential_eV": "The film's work function less the substrate's, on the bare faces that join."}, "search": ["the learned potential PET-MAD, with D3's dispersion, relaxed 32 placings of 2 pairs of endings, and has a work of separation of 3.55 J/m² for this one", "NbC ends, before relaxing and in one cell of its face, in NbC, NbC at 2.2 Å", "Ti₃InN ends, before relaxing and in one cell of its face, in Ti₂N, TiIn at 2.1 Å"], "other_endings": ["in the same DFT with Ti₃InN ending in TiIn, Ti₂N at 2.1 Å, which ranks 0.86 J/m² behind: contact potential +0.49 eV and work of separation 2.11 J/m², with a bare work function of 4.25 eV for Ti₃InN and Ti–C nearest across (its joined cell's furthest atom, of Ti, moved 0.53 Å)"], "bonding": "shortest distance across 2.09 Å (Ti–C, the film's atom first); contacts within 1.17 times their covalent radii and 0.7 Å of both atoms' shortest: Ti–C 17.8 per nm² at 2.09–2.43 Å, N–Nb 5.5 per nm² at 2.28–2.71 Å, Ti–Nb 8.9 per nm² at 2.65–2.79 Å", "structure": {"cell_A": [[9.493, 0.0, 0.0], [0.0, 9.493, 0.0], [0.0, 0.0, 38.4]], "symbols": "Nb C Nb C Nb C Nb C Nb C Nb C Nb C Nb C Nb C Nb C Nb C Nb C Nb C Nb C Nb C Nb C Nb C Nb C Nb C Nb C Nb C Nb C Nb C Nb C Nb C Nb C Nb C Nb C Nb C Nb C Nb C Nb C Nb C Nb C Nb C Nb C Nb C Nb C Nb C Nb C Nb C Nb C Nb C Nb C Nb C Nb C Nb C Nb C Nb C Nb C Nb C Nb C Nb C Nb C Ti In Ti Ti N Ti In Ti Ti N Ti In Ti Ti N Ti In Ti Ti N Ti In Ti Ti N Ti In Ti Ti N Ti In Ti Ti N Ti In Ti Ti N Ti In Ti Ti N Ti In Ti Ti N Ti In Ti Ti N Ti In Ti Ti N Ti In Ti Ti N Ti In Ti Ti N Ti In Ti Ti N", "substrate_atoms": 108, "positions_from_the_learned_potential_A": [[1.59, 1.58, 7.47], [0.0, 0.0, 7.26], [0.0, 9.49, 9.59], [1.58, 1.58, 9.54], [1.58, 1.58, 11.79], [0.0, 0.0, 11.79], [9.48, 0.01, 14.08], [1.59, 1.57, 14.06], [1.55, 1.56, 16.33], [9.49, 9.47, 16.28], [9.35, 9.41, 18.44], [1.5, 1.61, 18.75], [1.59, 4.75, 7.47], [0.0, 3.16, 7.26], [0.0, 3.16, 9.59], [1.58, 4.75, 9.54], [1.58, 4.75, 11.79], [0.0, 3.16, 11.79], [0.02, 3.16, 14.05], [1.59, 4.75, 14.06], [1.62, 4.77, 16.33], [0.02, 3.16, 16.24], [9.46, 3.07, 18.36], [1.67, 4.72, 18.75], [1.59, 7.91, 7.47], [0.0, 6.33, 7.26], [0.0, 6.33, 9.59], [1.58, 7.91, 9.54], [1.58, 7.91, 11.79], [0.0, 6.33, 11.79], [9.49, 6.31, 14.08], [1.59, 7.91, 14.06], [1.59, 7.91, 16.22], [0.02, 6.32, 16.28], [0.09, 6.18, 18.43], [1.58, 7.9, 19.68], [4.75, 1.58, 7.47], [3.17, 0.0, 7.26], [3.17, 9.49, 9.59], [4.75, 1.58, 9.54], [4.75, 1.58, 11.79], [3.16, 0.0, 11.79], [3.18, 0.02, 14.08], [4.75, 1.59, 14.02], [4.73, 1.6, 16.27], [3.15, 0.0, 16.29], [3.08, 0.15, 18.45], [4.69, 1.61, 18.52], [4.75, 4.75, 7.47], [3.17, 3.16, 7.26], [3.17, 3.16, 9.59], [4.75, 4.75, 9.54], [4.75, 4.75, 11.79], [3.16, 3.16, 11.79], [3.15, 3.17, 14.05], [4.76, 4.74, 14.02], [4.76, 4.77, 16.27], [3.16, 3.17, 16.24], [3.2, 3.26, 18.37], [4.78, 4.8, 18.52], [4.75, 7.91, 7.47], [3.17, 6.33, 7.26], [3.17, 6.33, 9.59], [4.75, 7.91, 9.54], [4.75, 7.91, 11.79], [3.16, 6.33, 11.79], [3.2, 6.33, 14.08], [4.75, 7.92, 14.06], [4.72, 7.94, 16.34], [3.17, 6.34, 16.28], [3.32, 6.42, 18.45], [4.78, 7.99, 18.76], [7.91, 1.58, 7.47], [6.33, 0.0, 7.26], [6.33, 9.49, 9.59], [7.91, 1.58, 9.54], [7.91, 1.58, 11.79], [6.33, 0.0, 11.79], [6.33, 9.48, 14.05], [7.91, 1.58, 14.02], [7.9, 1.56, 16.26], [6.33, 9.48, 16.24], [6.24, 0.03, 18.36], [7.89, 1.52, 18.51], [7.91, 4.75, 7.47], [6.33, 3.16, 7.26], [6.33, 3.16, 9.59], [7.91, 4.75, 9.54], [7.91, 4.75, 11.79], [6.33, 3.16, 11.79], [6.34, 3.17, 14.05], [7.92, 4.74, 14.02], [7.93, 4.73, 16.27], [6.33, 3.16, 16.26], [6.33, 3.16, 18.51], [7.97, 4.72, 18.52], [7.91, 7.91, 7.47], [6.33, 6.33, 7.26], [6.33, 6.33, 9.59], [7.91, 7.91, 9.54], [7.91, 7.91, 11.79], [6.33, 6.33, 11.79], [6.34, 6.35, 14.05], [7.92, 7.91, 14.06], [7.94, 7.88, 16.33], [6.34, 6.34, 16.24], [6.43, 6.29, 18.36], [7.89, 7.83, 18.75], [0.63, 5.04, 31.0], [1.58, 7.89, 31.14], [2.52, 5.99, 29.09], [9.17, 6.95, 29.08], [0.62, 5.04, 29.0], [0.63, 5.05, 26.99], [1.58, 7.89, 27.0], [2.53, 5.97, 24.98], [9.15, 6.95, 24.98], [0.62, 5.05, 24.96], [0.53, 5.13, 22.94], [1.58, 7.9, 22.99], [2.14, 5.93, 20.73], [9.1, 7.33, 20.74], [0.24, 5.31, 20.99], [2.53, 1.25, 31.0], [3.48, 4.09, 31.14], [4.42, 2.19, 29.09], [1.58, 3.15, 29.08], [2.52, 1.25, 29.0], [2.53, 1.25, 26.99], [3.48, 4.1, 27.0], [4.44, 2.16, 24.92], [1.58, 3.15, 24.97], [2.53, 1.25, 24.96], [2.64, 1.17, 22.93], [3.4, 4.01, 22.85], [4.65, 1.85, 20.56], [1.58, 3.16, 20.64], [2.93, 1.0, 20.98], [6.32, 3.15, 31.0], [7.27, 5.99, 31.14], [8.22, 4.09, 29.09], [5.38, 5.05, 29.08], [6.32, 3.15, 29.0], [6.32, 3.15, 26.99], [7.27, 6.0, 27.0], [8.2, 4.14, 24.92], [5.33, 5.03, 24.92], [6.32, 3.15, 24.89], [6.33, 3.16, 22.81], [7.18, 6.08, 22.85], [8.02, 4.46, 20.57], [5.02, 4.84, 20.56], [6.33, 3.16, 20.75], [8.22, 8.84, 31.0], [9.17, 2.2, 31.14], [0.62, 0.3, 29.09], [7.27, 1.25, 29.08], [8.21, 8.84, 29.0], [8.22, 8.84, 26.99], [9.17, 2.2, 27.0], [0.63, 0.32, 24.98], [7.32, 1.27, 24.93], [8.22, 8.85, 24.96], [8.31, 8.95, 22.93], [9.25, 2.3, 22.85], [1.02, 0.37, 20.74], [7.64, 1.47, 20.56], [8.49, 9.25, 20.99], [4.42, 6.94, 31.0], [5.38, 0.3, 31.14], [6.32, 7.89, 29.09], [3.48, 8.85, 29.08], [4.42, 6.94, 29.0], [4.42, 6.95, 26.99], [5.37, 0.3, 27.0], [6.32, 7.89, 24.97], [3.5, 8.85, 24.98], [4.42, 6.95, 24.95], [4.35, 6.84, 22.92], [5.47, 0.23, 22.85], [6.34, 7.92, 20.64], [3.56, 8.47, 20.75], [4.16, 6.55, 20.97]], "relaxed_positions_A": [[1.59, 1.58, 7.47], [0.0, 0.0, 7.26], [0.0, 9.49, 9.59], [1.58, 1.58, 9.54], [1.58, 1.58, 11.79], [0.0, 0.0, 11.79], [9.49, 0.01, 14.06], [1.58, 1.57, 14.02], [1.57, 1.57, 16.26], [9.49, 9.49, 16.26], [9.32, 9.44, 18.4], [1.51, 1.59, 18.78], [1.59, 4.75, 7.47], [0.0, 3.16, 7.26], [0.0, 3.16, 9.59], [1.58, 4.75, 9.54], [1.58, 4.75, 11.79], [0.0, 3.16, 11.79], [0.03, 3.17, 14.05], [1.59, 4.76, 14.02], [1.6, 4.76, 16.26], [-0.0, 3.16, 16.23], [9.48, 3.09, 18.33], [1.65, 4.73, 18.78], [1.59, 7.91, 7.47], [0.0, 6.33, 7.26], [0.0, 6.33, 9.59], [1.58, 7.91, 9.54], [1.58, 7.91, 11.79], [0.0, 6.33, 11.79], [9.48, 6.32, 14.06], [1.58, 7.91, 14.03], [1.58, 7.91, 16.19], [0.0, 6.33, 16.26], [0.06, 6.16, 18.39], [1.58, 7.91, 19.86], [4.75, 1.58, 7.47], [3.17, 0.0, 7.26], [3.17, 9.49, 9.59], [4.75, 1.58, 9.54], [4.75, 1.58, 11.79], [3.16, 0.0, 11.79], [3.18, 0.0, 14.06], [4.75, 1.59, 14.0], [4.74, 1.59, 16.22], [3.16, 0.0, 16.26], [3.11, 0.17, 18.4], [4.71, 1.61, 18.49], [4.75, 4.75, 7.47], [3.17, 3.16, 7.26], [3.17, 3.16, 9.59], [4.75, 4.75, 9.54], [4.75, 4.75, 11.79], [3.16, 3.16, 11.79], [3.13, 3.16, 14.05], [4.75, 4.74, 14.0], [4.76, 4.76, 16.22], [3.17, 3.17, 16.23], [3.18, 3.24, 18.33], [4.77, 4.78, 18.49], [4.75, 7.91, 7.47], [3.17, 6.33, 7.26], [3.17, 6.33, 9.59], [4.75, 7.91, 9.54], [4.75, 7.91, 11.79], [3.16, 6.33, 11.79], [3.17, 6.32, 14.06], [4.73, 7.91, 14.02], [4.73, 7.92, 16.26], [3.17, 6.33, 16.26], [3.33, 6.39, 18.4], [4.76, 7.98, 18.78], [7.91, 1.58, 7.47], [6.33, 0.0, 7.26], [6.33, 9.49, 9.59], [7.91, 1.58, 9.54], [7.91, 1.58, 11.79], [6.33, 0.0, 11.79], [6.33, 9.46, 14.05], [7.91, 1.58, 14.0], [7.9, 1.57, 16.22], [6.32, 9.5, 16.23], [6.26, 0.01, 18.33], [7.89, 1.54, 18.49], [7.91, 4.75, 7.47], [6.33, 3.16, 7.26], [6.33, 3.16, 9.59], [7.91, 4.75, 9.54], [7.91, 4.75, 11.79], [6.33, 3.16, 11.79], [6.33, 3.17, 14.02], [7.91, 4.74, 14.0], [7.92, 4.74, 16.22], [6.33, 3.16, 16.21], [6.33, 3.16, 18.41], [7.95, 4.72, 18.49], [7.91, 7.91, 7.47], [6.33, 6.33, 7.26], [6.33, 6.33, 9.59], [7.91, 7.91, 9.54], [7.91, 7.91, 11.79], [6.33, 6.33, 11.79], [6.32, 6.36, 14.05], [7.93, 7.91, 14.02], [7.92, 7.9, 16.26], [6.33, 6.33, 16.23], [6.4, 6.32, 18.33], [7.9, 7.84, 18.78], [0.63, 5.06, 31.02], [1.58, 7.9, 31.16], [2.53, 6.0, 29.1], [9.18, 6.96, 29.1], [0.62, 5.06, 29.01], [0.63, 5.06, 27.0], [1.58, 7.91, 27.01], [2.51, 5.99, 25.0], [9.15, 6.98, 25.0], [0.6, 5.07, 24.96], [0.5, 5.13, 22.92], [1.58, 7.91, 23.0], [2.13, 5.96, 20.72], [9.13, 7.36, 20.72], [0.19, 5.36, 20.98], [2.53, 1.26, 31.02], [3.48, 4.11, 31.16], [4.42, 2.21, 29.1], [1.58, 3.16, 29.1], [2.52, 1.26, 29.01], [2.53, 1.26, 27.0], [3.48, 4.11, 27.01], [4.47, 2.17, 24.94], [1.58, 3.16, 24.99], [2.56, 1.26, 24.96], [2.66, 1.2, 22.92], [3.38, 4.03, 22.85], [4.7, 1.8, 20.57], [1.58, 3.16, 20.62], [2.98, 0.96, 20.98], [6.33, 3.16, 31.02], [7.28, 6.01, 31.16], [8.22, 4.1, 29.1], [5.38, 5.06, 29.1], [6.32, 3.16, 29.01], [6.33, 3.16, 27.0], [7.28, 6.01, 27.01], [8.19, 4.15, 24.94], [5.33, 5.02, 24.94], [6.33, 3.16, 24.89], [6.33, 3.16, 22.79], [7.19, 6.12, 22.85], [7.96, 4.53, 20.57], [4.96, 4.79, 20.57], [6.33, 3.16, 20.7], [8.23, 8.85, 31.02], [9.18, 2.21, 31.16], [0.63, 0.31, 29.1], [7.28, 1.26, 29.1], [8.22, 8.85, 29.01], [8.23, 8.86, 27.0], [9.17, 2.21, 27.01], [0.65, 0.34, 25.0], [7.32, 1.3, 24.94], [8.23, 8.89, 24.96], [8.29, 8.99, 22.92], [9.28, 2.3, 22.85], [1.04, 0.36, 20.72], [7.69, 1.53, 20.57], [8.53, 9.3, 20.98], [4.43, 6.95, 31.02], [5.38, 0.31, 31.16], [6.32, 7.9, 29.1], [3.48, 8.86, 29.1], [4.42, 6.96, 29.01], [4.43, 6.96, 27.0], [5.38, 0.31, 27.01], [6.33, 7.91, 24.99], [3.5, 8.84, 25.0], [4.42, 6.93, 24.96], [4.37, 6.83, 22.92], [5.46, 0.21, 22.85], [6.33, 7.91, 20.62], [3.53, 8.45, 20.72], [4.12, 6.52, 20.98]], "largest_force_eV_per_A": 0.044}, "notes_on_the_results": {"warnings": ["The joined cell has rearranged, moving an atom of C in NbC by 1.4 Å, and another search could end elsewhere."]}, "run_times": ["structure search with the learned potential PET-MAD and D3 (183 atoms): 484 s on 16 vCPUs (AMD EPYC).", "r²SCAN+rVV10 relaxation of a slab in our DFT code, 5 runs (75 to 183 atoms): 83 to 817 s each on 16 vCPUs (AMD EPYC, Intel Xeon).", "r²SCAN+rVV10 single point of a slab in our DFT code, 2 runs (183 atoms): 212 to 226 s each on 60 vCPUs (Intel Xeon).", "r²SCAN+rVV10 single point of a slab in our DFT code, 3 runs (75 to 108 atoms): 73 to 140 s each on 16 vCPUs (AMD EPYC, Intel Xeon)."]}